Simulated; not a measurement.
{"formula": "Li8PdO6", "space_group": "R-3", "property": "Bader charges", "method": {"name": "r²SCAN, with Bader's analysis of the density", "program": "our DFT code", "known_error": "In our tests on over 100 crystals, our DFT code's and VASP's mean charges of an element differed by 0.01 e in the median, and by about 0.3 e at most, in perchlorates, where our DFT code's match a calculation with all the electrons."}, "notes": ["A Bader charge is not an oxidation state: in a salt it's usually smaller, and in an alloy it also counts how the atoms share the space.", "Our own script averages the atoms' charges, and gives any maximum of the density on a bond between two like atoms of a non-metal or metalloid to those atoms.", "The remaining notes are on the crystal's structure and ground state.", "In our tests on compounds of Rh, Ir, Pd, Pt or Au with oxygen or a halogen, the gap in r²SCAN was typically 30 to 50% narrower than HSE06's, which may itself be too wide."], "structure": {"cell": {"a": 5.381, "c": 14.883}, "sites": [["Li", "6c", 0, 0, 0.342], ["Li", "18f", 0.0161, 0.3158, 0.2162], ["Pd", "3a", 0, 0, 0], ["O", "18f", 0.0123, 0.3159, 0.0799]], "relaxed_in": "r²SCAN", "starting_structure": "a calculated one, made by putting other elements into a structure from the Materials Project or the Crystallography Open Database and relaxing it with the learned potential PET-OMat"}, "values": {"mean_charges_e": {"Li": 0.88, "Pd": 1.38, "O": -1.4}, "mean_basin_volumes_Å3": {"Li": 2.8, "Pd": 11.2, "O": 15.1}}, "ground_state": {"method": "r²SCAN", "program": "our DFT code", "energy_above_hull_meV_per_atom": 4, "magnetic_order": "none"}, "run_times": {"this_property": ["Our DFT code, r²SCAN single point with Bader charges (15 atoms, 7×7×7 k-mesh): 16 s on 4 vCPUs (Intel Xeon)."]}}